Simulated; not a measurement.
{"formula": "BaSrY4O8", "space_group": "Pmc2_1", "property": "infrared spectrum", "method": {"name": "r²SCAN, from the harmonic vibrations at Γ and the Born charges", "program": "dft", "known_error": "In our tests of r²SCAN on 200 measured infrared and Raman lines of 41 crystals, half of the frequencies were within 1.6% and nine in ten within 7%, soft ones worst, but no intensity was compared with a measurement."}, "notes": ["By symmetry, the optical modes are 14A2, seen in Raman spectra alone; and 27A1 + 13B1 + 27B2, seen in both Raman and infrared spectra.", "Only a few kinds of bond are examined in naming a mode's motion, so it may also stretch others.", "The lines are at their harmonic, transverse frequencies. Stability away from Γ wasn't calculated. Intensities are areas, averaged over directions and for a mole of the formula as it's written. A relative one has the largest as 100, and is null where symmetry forbids the line. Brackets give the direction of the field that is absorbed. Only the main shares of the kinetic energy are given.", "The remaining notes are on the crystal's structure and ground state.", "The gap in r²SCAN is typically 20 to 30% too narrow, by our tests."], "structure": {"cell": {"a": 3.432, "b": 12.039, "c": 10.248}, "sites": [["Ba", "2a", 0, 0.1, 0], ["Sr", "2b", 0.5, 0.3987, 0.4934], ["Y", "2a", 0, 0.1428, 0.6709], ["Y", "2a", 0, 0.3628, 0.17], ["Y", "2b", 0.5, 0.1438, 0.3256], ["Y", "2b", 0.5, 0.3658, 0.8209], ["O", "2a", 0, 0.0337, 0.2654], ["O", "2a", 0, 0.2732, 0.3703], ["O", "2a", 0, 0.3304, 0.67], ["O", "2a", 0, 0.4233, 0.9573], ["O", "2b", 0.5, 0.0893, 0.5372], ["O", "2b", 0.5, 0.1793, 0.8165], ["O", "2b", 0.5, 0.2345, 0.129], ["O", "2b", 0.5, 0.4663, 0.2315]], "relaxed_in": "r²SCAN", "starting_structure": "a calculated one from the Materials Project"}, "values": {"infrared_active_lines": 67, "strongest_line_cm-1": 262, "its_intensity_km_per_mol": 3673, "total_intensity_km_per_mol": 11630, "highest_polar_longitudinal_frequency_cm-1": 632, "lines": [{"frequency_cm-1": 61, "symmetry": "A2", "relative_intensity": null, "raman_active": true, "kinetic_energy": "Ba 56%, Y 26%"}, {"frequency_cm-1": 69, "symmetry": "B1 (∥ a)", "relative_intensity": 0, "raman_active": true, "kinetic_energy": "Ba 59%, Sr 34%"}, {"frequency_cm-1": 72, "symmetry": "A1 (∥ c)", "relative_intensity": 2, "raman_active": true, "kinetic_energy": "Y 47%, O 37%"}, {"frequency_cm-1": 75, "symmetry": "A2", "relative_intensity": null, "raman_active": true, "kinetic_energy": "Sr 48%, Ba 36%"}, {"frequency_cm-1": 79, "symmetry": "B2 (∥ b)", "relative_intensity": 0, "raman_active": true, "kinetic_energy": "Ba 38%, Y 37%, Sr 16%"}, {"frequency_cm-1": 81, "symmetry": "B1 (∥ a)", "relative_intensity": 0, "raman_active": true, "kinetic_energy": "Y 41%, Sr 41%"}, {"frequency_cm-1": 83, "symmetry": "A1 (∥ c)", "relative_intensity": 0, "raman_active": true, "kinetic_energy": "Y 46%, Sr 21%, Ba 20%"}, {"frequency_cm-1": 86, "symmetry": "A2", "relative_intensity": null, "raman_active": true, "kinetic_energy": "Y 60%, Sr 28%"}, {"frequency_cm-1": 91, "symmetry": "A1 (∥ c)", "relative_intensity": 0, "raman_active": true, "kinetic_energy": "Ba 52%, Y 30%"}, {"frequency_cm-1": 96, "symmetry": "A2", "relative_intensity": null, "raman_active": true, "kinetic_energy": "Y 74%"}, {"frequency_cm-1": 103, "symmetry": "B1 (∥ a)", "relative_intensity": 0, "raman_active": true, "kinetic_energy": "Y 88%"}, {"frequency_cm-1": 106, "symmetry": "B2 (∥ b)", "relative_intensity": 0, "raman_active": true, "kinetic_energy": "Y 39%, Sr 34%, Ba 22%"}, {"frequency_cm-1": 107, "symmetry": "A1 (∥ c)", "relative_intensity": 0, "raman_active": true, "kinetic_energy": "Sr 56%, Y 25%"}, {"frequency_cm-1": 113, "symmetry": "A2", "relative_intensity": null, "raman_active": true, "kinetic_energy": "Y 92%"}, {"frequency_cm-1": 113, "symmetry": "B1 (∥ a)", "relative_intensity": 0, "raman_active": true, "kinetic_energy": "Y 82%"}, {"frequency_cm-1": 120, "symmetry": "B2 (∥ b)", "relative_intensity": 0, "raman_active": true, "kinetic_energy": "Ba 40%, Y 38%"}, {"frequency_cm-1": 124, "symmetry": "A1 (∥ c)", "relative_intensity": 1, "raman_active": true, "kinetic_energy": "Y 35%, Sr 32%, O 18%"}, {"frequency_cm-1": 126, "symmetry": "B2 (∥ b)", "relative_intensity": 0, "raman_active": true, "kinetic_energy": "Y 50%, Sr 28%, O 15%"}, {"frequency_cm-1": 129, "symmetry": "A2", "relative_intensity": null, "raman_active": true, "kinetic_energy": "Y 93%"}, {"frequency_cm-1": 136, "symmetry": "B1 (∥ a)", "relative_intensity": 0, "raman_active": true, "kinetic_energy": "Y 89%"}, {"frequency_cm-1": 139, "symmetry": "B2 (∥ b)", "relative_intensity": 3, "raman_active": true, "kinetic_energy": "O 46%, Y 40%"}, {"frequency_cm-1": 143, "symmetry": "A1 (∥ c)", "relative_intensity": 3, "raman_active": true, "kinetic_energy": "Y 48%, Ba 24%, O 18%"}, {"frequency_cm-1": 149, "symmetry": "B2 (∥ b)", "relative_intensity": 6, "raman_active": true, "kinetic_energy": "Y 38%, Ba 25%, O 23%"}, {"frequency_cm-1": 157, "symmetry": "A1 (∥ c)", "relative_intensity": 5, "raman_active": true, "kinetic_energy": "Y 43%, Ba 25%, O 23%"}, {"frequency_cm-1": 172, "symmetry": "B2 (∥ b)", "relative_intensity": 0, "raman_active": true, "kinetic_energy": "Y 60%, Sr 18%, O 15%"}, {"frequency_cm-1": 187, "symmetry": "B2 (∥ b)", "relative_intensity": 0, "raman_active": true, "kinetic_energy": "Y 52%, Ba 27%"}, {"frequency_cm-1": 188, "symmetry": "A1 (∥ c)", "relative_intensity": 2, "raman_active": true, "kinetic_energy": "Y 48%, O 38%"}, {"frequency_cm-1": 190, "symmetry": "B2 (∥ b)", "relative_intensity": 0, "raman_active": true, "kinetic_energy": "O 47%, Y 42%"}, {"frequency_cm-1": 201, "symmetry": "A1 (∥ c)", "relative_intensity": 0, "raman_active": true, "kinetic_energy": "Y 63%, O 26%"}, {"frequency_cm-1": 208, "symmetry": "B2 (∥ b)", "relative_intensity": 0, "raman_active": true, "kinetic_energy": "Y 47%, O 27%, Sr 23%"}, {"frequency_cm-1": 213, "symmetry": "A1 (∥ c)", "relative_intensity": 0, "raman_active": true, "kinetic_energy": "O 57%, Y 38%"}, {"frequency_cm-1": 216, "symmetry": "A1 (∥ c)", "relative_intensity": 0, "raman_active": true, "kinetic_energy": "Y 83%"}, {"frequency_cm-1": 219, "symmetry": "B2 (∥ b)", "relative_intensity": 0, "raman_active": true, "kinetic_energy": "Y 54%, O 41%"}, {"frequency_cm-1": 227, "symmetry": "B2 (∥ b)", "relative_intensity": 0, "raman_active": true, "kinetic_energy": "O 71%, Y 22%"}, {"frequency_cm-1": 243, "symmetry": "A1 (∥ c)", "relative_intensity": 2, "raman_active": true, "kinetic_energy": "O 58%, Y 30%"}, {"frequency_cm-1": 247, "symmetry": "B2 (∥ b)", "relative_intensity": 5, "raman_active": true, "kinetic_energy": "Y 81%, O 18%"}, {"frequency_cm-1": 262, "symmetry": "B1 (∥ a)", "relative_intensity": 100, "raman_active": true, "kinetic_energy": "O 81%, Y 18%", "motion": "stretches Y–O"}, {"frequency_cm-1": 268, "symmetry": "A1 (∥ c)", "relative_intensity": 0, "raman_active": true, "kinetic_energy": "O 47%, Y 47%"}, {"frequency_cm-1": 269, "symmetry": "A2", "relative_intensity": null, "raman_active": true, "kinetic_energy": "O 88%", "motion": "stretches Y–O"}, {"frequency_cm-1": 273, "symmetry": "A1 (∥ c)", "relative_intensity": 6, "raman_active": true, "kinetic_energy": "O 69%, Y 29%"}, {"frequency_cm-1": 276, "symmetry": "A2", "relative_intensity": null, "raman_active": true, "kinetic_energy": "O 89%", "motion": "stretches Y–O"}, {"frequency_cm-1": 279, "symmetry": "B1 (∥ a)", "relative_intensity": 2, "raman_active": true, "kinetic_energy": "O 94%", "motion": "stretches Y–O"}, {"frequency_cm-1": 286, "symmetry": "B2 (∥ b)", "relative_intensity": 63, "raman_active": true, "kinetic_energy": "O 63%, Y 35%", "motion": "stretches Y–O"}, {"frequency_cm-1": 290, "symmetry": "A1 (∥ c)", "relative_intensity": 57, "raman_active": true, "kinetic_energy": "O 73%, Y 26%", "motion": "stretches Y–O"}, {"frequency_cm-1": 295, "symmetry": "B1 (∥ a)", "relative_intensity": 1, "raman_active": true, "kinetic_energy": "O 91%", "motion": "stretches Y–O"}, {"frequency_cm-1": 296, "symmetry": "B2 (∥ b)", "relative_intensity": 0, "raman_active": true, "kinetic_energy": "O 71%, Y 28%", "motion": "stretches Y–O"}, {"frequency_cm-1": 299, "symmetry": "A2", "relative_intensity": null, "raman_active": true, "kinetic_energy": "O 93%", "motion": "stretches Y–O"}, {"frequency_cm-1": 315, "symmetry": "A1 (∥ c)", "relative_intensity": 1, "raman_active": true, "kinetic_energy": "O 49%, Y 46%"}, {"frequency_cm-1": 320, "symmetry": "A2", "relative_intensity": null, "raman_active": true, "kinetic_energy": "O 97%", "motion": "stretches Y–O"}, {"frequency_cm-1": 322, "symmetry": "B2 (∥ b)", "relative_intensity": 3, "raman_active": true, "kinetic_energy": "O 91%", "motion": "stretches Y–O"}, {"frequency_cm-1": 323, "symmetry": "B1 (∥ a)", "relative_intensity": 1, "raman_active": true, "kinetic_energy": "O 98%", "motion": "stretches Y–O"}, {"frequency_cm-1": 324, "symmetry": "A1 (∥ c)", "relative_intensity": 2, "raman_active": true, "kinetic_energy": "O 89%", "motion": "stretches Y–O"}, {"frequency_cm-1": 327, "symmetry": "A2", "relative_intensity": null, "raman_active": true, "kinetic_energy": "O 99%", "motion": "stretches Y–O"}, {"frequency_cm-1": 330, "symmetry": "B1 (∥ a)", "relative_intensity": 0, "raman_active": true, "kinetic_energy": "O 99%", "motion": "stretches Y–O"}, {"frequency_cm-1": 339, "symmetry": "B2 (∥ b)", "relative_intensity": 0, "raman_active": true, "kinetic_energy": "O 93%", "motion": "stretches Y–O"}, {"frequency_cm-1": 345, "symmetry": "A1 (∥ c)", "relative_intensity": 2, "raman_active": true, "kinetic_energy": "O 86%", "motion": "stretches Y–O"}, {"frequency_cm-1": 359, "symmetry": "A2", "relative_intensity": null, "raman_active": true, "kinetic_energy": "O 99%", "motion": "stretches Y–O"}, {"frequency_cm-1": 361, "symmetry": "B1 (∥ a)", "relative_intensity": 0, "raman_active": true, "kinetic_energy": "O 99%", "motion": "stretches Y–O"}, {"frequency_cm-1": 366, "symmetry": "B2 (∥ b)", "relative_intensity": 0, "raman_active": true, "kinetic_energy": "O 87%", "motion": "stretches Y–O"}, {"frequency_cm-1": 370, "symmetry": "B1 (∥ a)", "relative_intensity": 2, "raman_active": true, "kinetic_energy": "O 97%", "motion": "stretches Y–O"}, {"frequency_cm-1": 371, "symmetry": "A1 (∥ c)", "relative_intensity": 0, "raman_active": true, "kinetic_energy": "O 94%", "motion": "stretches Y–O"}, {"frequency_cm-1": 371, "symmetry": "A2", "relative_intensity": null, "raman_active": true, "kinetic_energy": "O 97%", "motion": "stretches Y–O"}, {"frequency_cm-1": 382, "symmetry": "B2 (∥ b)", "relative_intensity": 7, "raman_active": true, "kinetic_energy": "O 94%", "motion": "stretches Y–O"}, {"frequency_cm-1": 391, "symmetry": "B2 (∥ b)", "relative_intensity": 12, "raman_active": true, "kinetic_energy": "O 92%", "motion": "stretches Y–O"}, {"frequency_cm-1": 401, "symmetry": "A1 (∥ c)", "relative_intensity": 0, "raman_active": true, "kinetic_energy": "O 95%", "motion": "stretches Y–O"}, {"frequency_cm-1": 417, "symmetry": "A2", "relative_intensity": null, "raman_active": true, "kinetic_energy": "O 95%", "motion": "stretches Y–O"}, {"frequency_cm-1": 418, "symmetry": "A1 (∥ c)", "relative_intensity": 8, "raman_active": true, "kinetic_energy": "O 97%", "motion": "stretches Y–O"}, {"frequency_cm-1": 418, "symmetry": "B1 (∥ a)", "relative_intensity": 5, "raman_active": true, "kinetic_energy": "O 95%", "motion": "stretches Y–O"}, {"frequency_cm-1": 425, "symmetry": "A1 (∥ c)", "relative_intensity": 3, "raman_active": true, "kinetic_energy": "O 99%", "motion": "stretches Y–O"}, {"frequency_cm-1": 427, "symmetry": "B2 (∥ b)", "relative_intensity": 0, "raman_active": true, "kinetic_energy": "O 98%", "motion": "stretches Y–O"}, {"frequency_cm-1": 469, "symmetry": "A1 (∥ c)", "relative_intensity": 0, "raman_active": true, "kinetic_energy": "O 91%", "motion": "stretches Y–O"}, {"frequency_cm-1": 475, "symmetry": "B2 (∥ b)", "relative_intensity": 0, "raman_active": true, "kinetic_energy": "O 90%"}, {"frequency_cm-1": 477, "symmetry": "A1 (∥ c)", "relative_intensity": 0, "raman_active": true, "kinetic_energy": "O 97%", "motion": "stretches Y–O"}, {"frequency_cm-1": 485, "symmetry": "B2 (∥ b)", "relative_intensity": 0, "raman_active": true, "kinetic_energy": "O 90%"}, {"frequency_cm-1": 536, "symmetry": "B2 (∥ b)", "relative_intensity": 0, "raman_active": true, "kinetic_energy": "O 94%", "motion": "stretches Y–O"}, {"frequency_cm-1": 547, "symmetry": "A1 (∥ c)", "relative_intensity": 0, "raman_active": true, "kinetic_energy": "O 88%", "motion": "stretches Y–O"}, {"frequency_cm-1": 548, "symmetry": "B2 (∥ b)", "relative_intensity": 0, "raman_active": true, "kinetic_energy": "O 95%", "motion": "stretches Y–O"}, {"frequency_cm-1": 563, "symmetry": "B2 (∥ b)", "relative_intensity": 0, "raman_active": true, "kinetic_energy": "O 93%", "motion": "stretches Y–O"}, {"frequency_cm-1": 566, "symmetry": "A1 (∥ c)", "relative_intensity": 0, "raman_active": true, "kinetic_energy": "O 96%", "motion": "stretches Y–O"}, {"frequency_cm-1": 602, "symmetry": "A1 (∥ c)", "relative_intensity": 0, "raman_active": true, "kinetic_energy": "O 97%", "motion": "stretches Y–O"}, {"frequency_cm-1": 616, "symmetry": "B2 (∥ b)", "relative_intensity": 2, "raman_active": true, "kinetic_energy": "O 94%", "motion": "stretches Y–O"}]}, "ground_state": {"method": "r²SCAN", "program": "dft", "energy_above_hull_meV_per_atom": 4, "magnetic_order": "none"}, "notes_on_the_results": {"notes": ["The Born charges, as means over directions and each element's atoms, are 2.67 for Ba, 2.49 for Sr, 3.74 for Y and −2.52 for O. A line's dipole needn't follow from the mean Born charges, since their principal values run from −3.29 to −1.76 for O."]}, "run_times": {"this_property": ["r²SCAN DFPT Γ-point phonons, permittivity and Born charges with their ground state (28 atoms, 24 k-points, further k-points of its own for the field's response): 73 s on 16 vCPUs (AMD EPYC)."]}}